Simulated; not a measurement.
{"formula": "Eu3CrO6", "space_group": "Cmc2_1", "property": "band gap", "method": {"name": "HSE06, without phonons or spin–orbit coupling", "program": "The DFT code, with its own PAW data", "known_error": "In our tests on 44 magnetic insulators of 3d metals, HSE06 missed the measured gap, mostly an edge of absorption, by 0.7 eV on average, and was usually too wide."}, "notes": ["HSE06 can hold up moments and open a false gap in a compound that is really a metal, as many with one d electron or a mixed valence are.", "HSE06 with spin–orbit coupling isn't set up here for magnets.", "Spin–orbit coupling, which is left out, splits a partly filled f shell, and may change this gap markedly.", "The remaining notes are on the crystal's structure and ground state.", "r²SCAN can make the volume of a compound of divalent Eu 5% too small. It also binds trivalent Eu too weakly, by about 0.6 eV for each Eu atom beyond its usual error, in our test against measurement.", "r²SCAN can give a metal moments that are too large, or that the real one lacks, and can choose the wrong order."], "caution": "The crystal's structure or ground state is in some doubt; see the notes after the results.", "values": {"band_gap_eV": 0.14, "gap_type": null, "least_direct_gap_eV": null, "band_gap_with_spin_orbit_eV": null}, "structure": {"cell": {"a": 9.134, "b": 11.543, "c": 5.574}, "sites": [["Eu", "4a", 0, 0.1014, 0], ["Eu", "8b", 0.1963, 0.3967, 0.0335], ["Cr", "4a", 0, 0.3073, 0.5748], ["O", "4a", 0, 0.2901, 0.2587], ["O", "4a", 0, 0.4509, 0.6903], ["O", "8b", 0.1483, 0.2422, 0.7303], ["O", "8b", 0.1594, 0.0128, 0.27]], "relaxed_in": "r²SCAN", "starting_structure": "a guess, made by putting other elements into another crystal's structure, and relaxing or resizing it with learned potentials"}, "ground_state": {"method": "r²SCAN", "program": "dft", "energy_above_hull_meV_per_atom": 17, "band_gap_eV": 0.0, "magnetic_order": "ferromagnetic"}, "notes_on_the_results": {"notes": ["By itself the majority spin has a gap of 0.14 eV, and the minority spin one of 5.30.", "The band edges were sought over the whole zone, but the least direct gap wasn't.", "HSE06's state is the lowest that the DFT code found in a search among other orbitals, spin states and valences, in the ground state's cell and magnetic order.", "It lies 0.9 meV per atom below the state that HSE06 reaches without a search, which has no gap.", "So the result hangs on a very small difference in energy.", "Atoms of Eu whose moments are alike in size in r²SCAN, at about 6.18 μB, have from 6.12 to 6.31 μB in it.", "Its electrons have less symmetry than the structure, which wasn't relaxed in that state.", "A distortion would probably widen the gap.", "The search can miss a lower state, and doesn't try orders of the charges or orbitals that need a larger cell.", "The gap is from a k-mesh of 54 points, and changes by under 1% on one of 128.", "The remaining notes are on the crystal's structure and ground state.", "Its Eu has a moment of about 6 μB, which marks it as trivalent, or nearly so. The real trivalent ion has no moment in its ground state, since its orbital moment, which is left out here, cancels its spin. r²SCAN also puts its one empty majority-spin 4f level at or just above the Fermi level, which closes any real gap or makes it far too narrow.", "r²SCAN puts europium's filled 4f states too high, which often closes a gap, and then makes its magnetic order unreliable. In that functional the crystal's electrons nearly fill whole bands, so the real one may well be a semiconductor."]}, "run_times": {"this_property": ["HSE06 single point (20 atoms, 54 k-points, spin-polarised): 3.1 min on 16 vCPUs (Intel Xeon).", "HSE06 search for a lower state of the electrons (20 atoms, 54 k-points, spin-polarised): 56 min on 16 vCPUs (Intel Xeon).", "HSE06 single point with a search for the band edges (20 atoms, 54 k-points, spin-polarised): 6.5 min on 16 vCPUs (Intel Xeon).", "HSE06 single point with a search for the band edges, on a denser k-mesh (20 atoms, 128 k-points, spin-polarised): 14 min on 16 vCPUs (Intel Xeon).", "Together these used 21 vCPU-hours."]}}